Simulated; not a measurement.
{"formula": "AlVWO6", "space_group": "P-31c", "property": "magnetocrystalline anisotropy and orbital moments", "method": {"name": "r²SCAN with spin–orbit coupling, in the projected form, by second variation, without the spins' canting", "program": "dft", "known_error": "Our tests hardly cover such a crystal, and so don't give its error. r²SCAN has no unique form for spins that can tilt. On 60 random magnets with small cells, in the DFT code but with older PAW data and coarser k-meshes, the spin–orbit part in its multicollinear form, which we trust less, differed from the projected form's by a median of 21%, and had the other sign for 6."}, "notes": ["These values belong to the calculated collinear order, which may well not be the real one, and another order would have others.", "In the calculated order, spins are opposed in all of the V–V pairs at 4.38 Å and in none at 4.91 Å. The real crystal's pattern can be another.", "Spin–orbit coupling is added to the collinear state by second variation. In r²SCAN the spin moments within atomic spheres are V ±1.56 μB. This calculation leaves out the U, so its moments and gap differ from the ground state's. Without spin–orbit coupling, and on a rough k-mesh, the gap is about 0.8 eV.", "With so heavy an element, second variation can be a third off a self-consistent result.", "The anisotropy is for 0 K, and includes the dipolar energy. We haven't tested the orbital moments against measurements.", "The remaining notes are on the crystal's structure and ground state.", "In our tests on oxides, the gap in r²SCAN with a U missed measured ones by 0.5 eV on average, and was about as often too wide as too narrow.", "r²SCAN+U can choose the wrong magnetic order, or give one to a crystal that really has none."], "caution": "Some of these results are doubtful; see the notes after them.", "values": {"anisotropy_constant_MJ_per_m3": 0.017, "anisotropy_energy_meV_per_magnetic_atom": 0.0099, "easy_axis": "c", "direction_is_clear_of_the_known_error": false, "orbital_moments_μB": {"spins along c": {"V": -0.041}, "spins along [1 −1 0]": {"V": -0.037}}}, "structure": {"cell": {"a": 4.907, "c": 8.76}, "sites": [["Al", "2c", "1/3", "2/3", 0.25], ["V", "2b", 0, 0, 0], ["W", "2d", "2/3", "1/3", 0.25], ["O", "12i", 0.0028, 0.3464, 0.1327]], "relaxed_in": "r²SCAN+U (U = 1 eV on V and 3 eV on W)", "starting_structure": "a calculated one from the Alexandria database"}, "ground_state": {"method": "r²SCAN+U", "program": "dft", "energy_above_hull_meV_per_atom": 84, "magnetic_order": "antiferromagnetic"}, "notes_on_the_results": {"notes": ["These values may be far off, even in sign, since it is an insulator whose V has 2 of one spin's d orbitals, and none of the other's, over 80% full.", "The easy axis comes out as c. Spins at right angles to it, along [1 −1 0], cost 0.0099 meV per magnetic atom more, so K = 0.0174 MJ/m³, to within about 0.0008 from the k-points and their smearing. K is less than semilocal functionals usually miss by in an insulator, so which direction is easier isn't settled.", "In meV per magnetic atom, the energy along [1 −1 0] less that along c is made of +0.0256 from spin–orbit coupling in second variation and −0.0157 from the dipolar fields between the atoms (without a sample's shape). Half the change in each element's spin–orbit energy is Al +0.0001, V −0.0446, W +0.0793, O −0.0022. That splits what two elements cause together equally between them, and would add up to the first part if second order were exact.", "Orbital moments are means over a site's atoms, projected on orthogonalised (Löwdin) atomic orbitals, in second variation, and positive where parallel to the atom's spin.", "The dipolar part is summed over the spin density of the run without spin–orbit coupling. It leaves out each atom's field on itself, taking an atom to be all the points that lie nearest to it. With touching spheres as the atoms, it would be −0.0181 meV per magnetic atom, in place of −0.0157.", "In its projected form, r²SCAN sees the spin density only along the direction that is being tested, so a tilt of the spins away from that direction has no exchange field. Symmetry lets the spins cant when they lie along some of these directions. The projected form leaves out the energy of that canting, which can exceed the whole anisotropy, and reverse its sign. Second variation in the multicollinear form, which includes canting but can also give an ion a false anisotropy, above all one of spin ½, would make the whole energy along [1 −1 0] less that along c +0.068 meV per magnetic atom, in place of +0.010.", "The finest k-mesh has 600 points, with a smearing of 0.05 eV. The directions are compared by their free energies at that smearing. The PAW data and the cutoff, of 594 eV, are the defaults of the DFT code."]}, "run_times": {"this_property": ["r²SCAN single point, 2 runs (18 atoms, 75 k-points, spin-polarised): 14 to 15 s each on 4 vCPUs (Intel Xeon).", "NumPy and SciPy, dipolar sum over the spin density: 13 s on 4 vCPUs (Intel Xeon).", "r²SCAN single point with force-theorem magnetic anisotropy, continued from the converged state, 2 runs (18 atoms, 75 k-points, 600-point k-mesh for the non-self-consistent bands, spin-polarised): 2.5 to 3.4 min each on 4 vCPUs (Intel Xeon).", "Together these used 26 vCPU-minutes."]}}